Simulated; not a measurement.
{"formula": "Tl4PbU3O12", "space_group": "Im-3m", "property": "relaxed structure and formation energy", "method": {"name": "r²SCAN", "program": "dft", "known_error": "On compounds of Pa to Cm in our tests, with or without rVV10, it missed over 50 measured formation enthalpies by 0.07 to 0.08 eV per atom and 147 volumes by 2.2% on average. Its competing phases and elements may have used any of our builds. Put on one zero, their energies agreed within 0.13 meV per atom in nine of ten, but about one magnetic run in fifty ended in another state."}, "notes": ["A learned potential took the relaxation's first steps, and DFT finished it. No distortion of lower symmetry was looked for, except any that an order of spins or orbitals brings, so the crystal may be unstable against one.", "The values with spin–orbit coupling rest on a further run, with no atom moved. All the others leave it out. With Pa to Cm we haven't tested the coupling's effect on the formation energy against measurement, and it can differ much between functionals and between programs.", "The hull is built from a list of measured and predicted phases of these elements, in the same method. Most of those were relaxed by a learned potential and then loosely by DFT, which in a few left the potential's cell as it was.", "In our tests the cohesive energies of Th to Cm missed by up to 1 eV per atom.", "Without spin–orbit coupling, which lowers free atoms of Tl, Pb, Bi and Po, the cohesive energy is too high.", "A label such as O1 counts that element's sites, in the structure's order.", "The formation energy is relative to hcp Tl, fcc Pb, α-U and O₂ molecules.", "Our list of phases has no other structure of this formula, so none was compared.", "Uranium has no stable isotope, so this crystal is radioactive.", "Where empty 5f levels set the gap, that in r²SCAN can be far narrower than a hybrid functional's, and we haven't tested it against measurement.", "With spin–orbit coupling a gap in r²SCAN is usually too narrow, so it needn't be nearer the real one than the gap without."], "caution": "Some of these results are doubtful; see the notes after them.", "structure": {"cell": {"a": 8.78}, "sites": [["Tl", "8c", 0.25, 0.25, 0.25], ["Pb", "2a", 0, 0, 0], ["U", "6b", 0, 0.5, 0.5], ["O", "12d", 0.25, 0, 0.5], ["O", "12e", 0.2807, 0, 0]], "relaxed_in": "r²SCAN", "before_relaxation": {"source": "a calculated one from the Alexandria database", "space_group": "Im-3m", "cell": {"a": 8.858}, "sites": [["Tl", "8c", 0.25, 0.25, 0.25], ["Pb", "2a", 0, 0, 0], ["U", "6b", 0, 0.5, 0.5], ["O", "12d", 0.25, 0, 0.5], ["O", "12e", 0.2805, 0, 0]]}}, "values": {"formation_energy_eV_per_atom": -2.389, "energy_above_hull_meV_per_atom": 3, "cohesive_energy_eV_per_atom": 5.47, "band_gap_eV": 1.76, "density_g_per_cm3": 9.47, "volume_Å3_per_atom": 16.92, "magnetic_order": "none", "formation_energy_with_spin_orbit_eV_per_atom": -2.366, "band_gap_with_spin_orbit_eV": 1.5, "dimensions_of_bonding": 3, "is_polar": false, "nearest_neighbours_Å": {"U–O": 1.93, "Pb–O": 2.46, "Tl–O": 3.1}, "neighbours": {"Tl": "12 O (6 at 3.10 and 6 at 3.12 Å) [TlO₁₂ cuboctahedron]", "Pb": "6 O at 2.46 Å [PbO₆ octahedron]", "U": "6 O (2 at 1.93 and 4 at 2.19 Å, the nearest two 180° apart) [UO₆ octahedron, uneven bonds]", "O1": "2 U at 2.19 Å (180° apart) and 4 Tl at 3.10 Å", "O2": "1 U at 1.93 Å, 1 Pb at 2.46 Å and 4 Tl at 3.12 Å"}, "shortest_distances_of_other_pairs_Å": {"Tl–Pb": 3.8, "Tl–U": 3.8}, "lowest_mixture_of_other_formulas": [{"formula": "Tl2UO4", "space_group": "Cmce", "share_of_atoms": 0.467, "formation_energy_eV_per_atom": -2.272, "structure_is_from": "our own calculations"}, {"formula": "Tl2U2O7", "space_group": "Imma", "share_of_atoms": 0.367, "formation_energy_eV_per_atom": -2.669, "structure_is_by_analogy": true}, {"formula": "Pb3UO6", "space_group": "Pnma", "share_of_atoms": 0.167, "formation_energy_eV_per_atom": -2.119, "structure_is_from": "the Materials Project"}], "energy_above_that_mixture_meV_per_atom": 3}, "notes_on_the_results": {"notes": ["Through its 12 O, Tl shares faces with 6 Tl, 2 Pb and 6 U, and corners with 12 Tl. Through its 6 O, Pb shares faces with 8 Tl, and corners with 6 U. Through its 6 O, U shares faces with 8 Tl, and corners with 2 Pb and 4 U (U–O–U 180°).", "No moments survive from a start with parallel spins.", "Whether the band gap is direct is left open, since the calculated cell is nearly 4 copies of a smaller one, whose bands it folds together."]}, "run_times": {"relaxation_and_ground_state": ["The learned potential PET-OMat, first guess at the structure, which DFT may not use (20 atoms): 7 s on 4 vCPUs (AMD EPYC).", "r²SCAN single point, 3 runs (20 atoms): from 16 s (3×3×3 k-mesh) to 29 s (3×3×3 k-mesh, spin-polarised) on 4 vCPUs (Intel Xeon), summing to 67 s.", "r²SCAN relaxation (20 atoms, 3×3×3 k-mesh, 5 steps): 50 s on 4 vCPUs (Intel Xeon).", "r²SCAN single point with band energies, 2 runs (20 atoms, 3×3×3 k-mesh): 24 s (bands at 13 k-points) and 25 s (bands at 20 k-points) on 4 vCPUs (Intel Xeon).", "r²SCAN+SOC single point with band energies, 2 runs (20 atoms, 3×3×3 k-mesh): 11 s (bands at 9 k-points) and 12 s (with a search for the band edges over many further k-points) on 16 vCPUs (Intel Xeon).", "Together these used 18 vCPU-minutes."]}}